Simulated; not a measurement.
{"formula": "CaAl2Ge2O8", "space_group": "P-3", "property": "Bader charges", "method": {"name": "r²SCAN, with Bader's analysis of the density", "program": "our DFT code", "known_error": "In our tests on over 100 crystals, our DFT code's and VASP's mean charges of an element differed by 0.01 e in the median, and by about 0.3 e at most, in perchlorates, where our DFT code's match a calculation with all the electrons."}, "notes": ["A Bader charge is not an oxidation state: in a salt it's usually smaller, and in an alloy it also counts how the atoms share the space.", "Our own script averages the atoms' charges, and gives any maximum of the density on a bond between two like atoms of a non-metal or metalloid to those atoms.", "The remaining notes are on the crystal's structure and ground state.", "The gap in r²SCAN is typically 20 to 30% too narrow, by our tests."], "structure": {"cell": {"a": 5.232, "c": 7.496}, "sites": [["Ca", "1a", 0, 0, 0], ["Al", "2d", "1/3", "2/3", 0.2737], ["Ge", "2d", "1/3", "2/3", 0.727], ["O", "2d", "1/3", "2/3", 0.5005], ["O", "6g", 0.0009, 0.3747, 0.8121]], "relaxed_in": "r²SCAN", "starting_structure": "a calculated one, made by putting other elements into a structure from the Materials Project or the Crystallography Open Database and relaxing it with the learned potential PET-OMat"}, "values": {"mean_charges_e": {"Ca": 1.68, "Al": 2.57, "Ge": 2.51, "O": -1.48}, "mean_basin_volumes_Å3": {"Ca": 12.4, "Al": 3.5, "Ge": 7.8, "O": 17.1}}, "ground_state": {"method": "r²SCAN", "program": "our DFT code", "energy_above_hull_meV_per_atom": 42, "magnetic_order": "none"}, "notes_on_the_results": {"notes": ["The basins leave out 3% of the cell, where the density is under 0.001 electrons per bohr³."]}, "run_times": {"this_property": ["Our DFT code, r²SCAN single point with Bader charges (13 atoms, 192 k-points): 14 s on 4 vCPUs (AMD EPYC)."]}}